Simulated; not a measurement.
{"series": "on several surfaces: CF₃COOH replaces a surface OH with O₂CCF₃, releasing H₂O", "what_changes": "the surface", "about": "These values are gathered from the members' own records, and the series may have further members that aren't given here. A pair of members is compared in the methods that have both. The methods disagree on it if two put it in opposite orders, each by more than any stated margin, and it's otherwise too close to tell if one is within that margin. Signs are counted likewise. A percentage is null where the mean size is within the margin. Agreement between methods doesn't show that they're right.", "quantities": [{"quantity": "the barrier from the lowest earlier minimum on the surface to the saddle, in eV", "methods_and_checks": [{"for": ["amorphous SiO₂ with 4.1 OH per nm²", "α-cristobalite SiO₂(101) with 4.9 single silanols per nm²"], "about": "Plane-wave PAW DFT on slabs in the DFT code, with no zero-point terms. A learned potential proposed the structures, r²SCAN+rVV10 converged them, and any other method is a single point on those. This sort of step hasn't been checked against measurements. Where 17 of our saddles' energies from the gas were set against experiments, mostly for small molecules on silicon and metals, r²SCAN+rVV10 was off by 0.38 eV on average (70% of their mean size), and too low in 16. On the same structures the error was 0.30 eV (55%) in rev-vdW-DF2, 0.28 eV (51%) in RPBE. RPBE has no dispersion term, so can put a state that dispersion binds, as it does a large adsorbed molecule, far too high. The methods' agreement is therefore also counted without it. A value “on a cluster” is a hybrid's on the slab, corrected to the named method on a cluster that is cut from it, and so isn't independent of that hybrid's."}, {"for": ["hydroxylated MgO(111), with 13.1 bridging OH per nm²", "hydroxylated anatase TiO₂(001), with 4.7 terminal OH per nm²", "hydroxylated bixbyite In₂O₃(111), with 3.4 bridging OH per nm²", "hydroxylated bixbyite Y₂O₃(111), with 3.1 bridging OH per nm²", "hydroxylated monoclinic HfO₂(-111), with 2.3 terminal OH and 2.3 bridging OH per nm²", "hydroxylated monoclinic ZrO₂(-111), with 4.5 bridging OH per nm²", "hydroxylated rutile SnO₂(110), with 4.7 terminal OH and 4.7 bridging OH per nm²", "hydroxylated wurtzite ZnO(0001), with 5.6 bridging OH per nm²", "hydroxylated α-Al₂O₃(0001), with 15.3 bridging OH per nm²", "hydroxylated β-Ga₂O₃(010), with 5.8 terminal OH and 5.8 bridging OH per nm²"], "about": "Plane-wave PAW DFT on slabs in the DFT code, with no zero-point terms. A learned potential proposed the structures, r²SCAN+rVV10 converged them, and any other method is a single point on those. This sort of step hasn't been checked against measurements. Where 17 of our saddles' energies from the gas were set against experiments, mostly for small molecules on silicon and metals, r²SCAN+rVV10 was off by 0.38 eV on average (70% of their mean size), and too low in 16. On the same structures the error was 0.30 eV (55%) in rev-vdW-DF2, 0.28 eV (51%) in RPBE. RPBE has no dispersion term, so can put a state that dispersion binds, as it does a large adsorbed molecule, far too high. The methods' agreement is therefore also counted without it."}], "members": [{"member": "amorphous SiO₂ with 4.1 OH per nm²", "note": "It lies at whichever site of one amorphous patch its own search chose, so a difference from another member can be that of their sites.", "r²SCAN+rVV10": 1.1, "CCSD(T) on a cluster": 1.26, "HSE06-D3(BJ)": 1.16, "rev-vdW-DF2": 1.09, "RPBE": 1.12, "ωB97M-V": 1.19}, {"member": "hydroxylated MgO(111), with 13.1 bridging OH per nm²", "note": "Only a later part of the step has a saddle."}, {"member": "hydroxylated anatase TiO₂(001), with 4.7 terminal OH per nm²", "note": "Only a later part of the step has a saddle."}, {"member": "hydroxylated bixbyite In₂O₃(111), with 3.4 bridging OH per nm²", "note": "A path with no barrier was found."}, {"member": "hydroxylated bixbyite Y₂O₃(111), with 3.1 bridging OH per nm²", "note": "No path was found."}, {"member": "hydroxylated monoclinic HfO₂(-111), with 2.3 terminal OH and 2.3 bridging OH per nm²", "note": "Only a later part of the step has a saddle."}, {"member": "hydroxylated monoclinic ZrO₂(-111), with 4.5 bridging OH per nm²", "note": "Only a later part of the step has a saddle."}, {"member": "hydroxylated rutile SnO₂(110), with 4.7 terminal OH and 4.7 bridging OH per nm²", "r²SCAN+rVV10": 0.88, "HSE06-D3(BJ)": 0.98, "rev-vdW-DF2": 0.91, "RPBE": 1.26, "ωB97M-V": 0.91}, {"member": "hydroxylated wurtzite ZnO(0001), with 5.6 bridging OH per nm²", "note": "A path with no barrier was found."}, {"member": "hydroxylated α-Al₂O₃(0001), with 15.3 bridging OH per nm²", "note": "No path was found."}, {"member": "hydroxylated β-Ga₂O₃(010), with 5.8 terminal OH and 5.8 bridging OH per nm²", "note": "A path with no barrier was found."}, {"member": "α-cristobalite SiO₂(101) with 4.9 single silanols per nm²", "note": "Only a later part of the step has a saddle."}], "agreement": {"margin": 0.03, "all methods but CCSD(T) on a cluster and RPBE": {"on_each_member's_sign": {"agree": 2, "disagree": 0}, "on_each_pair's_order": {"agree": 1, "disagree": 0}}, "all methods": {"on_each_member's_sign": {"agree": 2, "disagree": 0}, "on_each_pair's_order": {"agree": 0, "disagree": 1}}, "HSE06-D3(BJ) against r²SCAN+rVV10": {"on_each_member's_sign": {"agree": 2, "disagree": 0}, "on_each_pair's_order": {"agree": 1, "disagree": 0}, "mean_difference": 0.08, "mean_absolute_difference_as_percent_of_the_mean_size": 8.1, "mean_absolute_difference_in_changes_between_members_as_percent_of_their_mean_size": 18.2}, "rev-vdW-DF2 against r²SCAN+rVV10": {"on_each_member's_sign": {"agree": 2, "disagree": 0}, "on_each_pair's_order": {"agree": 1, "disagree": 0}, "mean_difference": 0.01, "mean_absolute_difference_as_percent_of_the_mean_size": 2.0, "mean_absolute_difference_in_changes_between_members_as_percent_of_their_mean_size": 18.2}, "ωB97M-V against r²SCAN+rVV10": {"on_each_member's_sign": {"agree": 2, "disagree": 0}, "on_each_pair's_order": {"agree": 1, "disagree": 0}, "mean_difference": 0.06, "mean_absolute_difference_as_percent_of_the_mean_size": 6.1, "mean_absolute_difference_in_changes_between_members_as_percent_of_their_mean_size": 27.3}, "RPBE against r²SCAN+rVV10": {"on_each_member's_sign": {"agree": 2, "disagree": 0}, "on_each_pair's_order": {"agree": 0, "disagree": 1}, "mean_difference": 0.2, "mean_absolute_difference_as_percent_of_the_mean_size": 20.2, "mean_absolute_difference_in_changes_between_members_as_percent_of_their_mean_size": 163.6}}}, {"quantity": "the largest rise on the whole way from the reactants to the products, any desorption included, in eV"}, {"quantity": "the saddle's energy from the gas, in eV", "methods_and_checks": [{"for": ["amorphous SiO₂ with 4.1 OH per nm²", "α-cristobalite SiO₂(101) with 4.9 single silanols per nm²"], "about": "Plane-wave PAW DFT on slabs in the DFT code, with no zero-point terms. A learned potential proposed the structures, r²SCAN+rVV10 converged them, and any other method is a single point on those. This sort of step hasn't been checked against measurements. Where 17 of our saddles' energies from the gas were set against experiments, mostly for small molecules on silicon and metals, r²SCAN+rVV10 was off by 0.38 eV on average (70% of their mean size), and too low in 16. On the same structures the error was 0.30 eV (55%) in rev-vdW-DF2, 0.28 eV (51%) in RPBE. RPBE has no dispersion term, so can put a state that dispersion binds, as it does a large adsorbed molecule, far too high. The methods' agreement is therefore also counted without it. A value “on a cluster” is a hybrid's on the slab, corrected to the named method on a cluster that is cut from it, and so isn't independent of that hybrid's."}, {"for": ["hydroxylated MgO(111), with 13.1 bridging OH per nm²", "hydroxylated anatase TiO₂(001), with 4.7 terminal OH per nm²", "hydroxylated bixbyite In₂O₃(111), with 3.4 bridging OH per nm²", "hydroxylated bixbyite Y₂O₃(111), with 3.1 bridging OH per nm²", "hydroxylated monoclinic HfO₂(-111), with 2.3 terminal OH and 2.3 bridging OH per nm²", "hydroxylated monoclinic ZrO₂(-111), with 4.5 bridging OH per nm²", "hydroxylated rutile SnO₂(110), with 4.7 terminal OH and 4.7 bridging OH per nm²", "hydroxylated wurtzite ZnO(0001), with 5.6 bridging OH per nm²", "hydroxylated α-Al₂O₃(0001), with 15.3 bridging OH per nm²", "hydroxylated β-Ga₂O₃(010), with 5.8 terminal OH and 5.8 bridging OH per nm²"], "about": "Plane-wave PAW DFT on slabs in the DFT code, with no zero-point terms. A learned potential proposed the structures, r²SCAN+rVV10 converged them, and any other method is a single point on those. This sort of step hasn't been checked against measurements. Where 17 of our saddles' energies from the gas were set against experiments, mostly for small molecules on silicon and metals, r²SCAN+rVV10 was off by 0.38 eV on average (70% of their mean size), and too low in 16. On the same structures the error was 0.30 eV (55%) in rev-vdW-DF2, 0.28 eV (51%) in RPBE. RPBE has no dispersion term, so can put a state that dispersion binds, as it does a large adsorbed molecule, far too high. The methods' agreement is therefore also counted without it."}], "members": [{"member": "amorphous SiO₂ with 4.1 OH per nm²", "note": "It lies at whichever site of one amorphous patch its own search chose, so a difference from another member can be that of their sites.", "r²SCAN+rVV10": 0.07, "CCSD(T) on a cluster": 0.27, "HSE06-D3(BJ)": 0.19, "rev-vdW-DF2": 0.17, "RPBE": 1.03, "ωB97M-V": 0.2}, {"member": "hydroxylated MgO(111), with 13.1 bridging OH per nm²", "note": "Only a later part of the step has a saddle."}, {"member": "hydroxylated anatase TiO₂(001), with 4.7 terminal OH per nm²", "note": "Only a later part of the step has a saddle."}, {"member": "hydroxylated bixbyite In₂O₃(111), with 3.4 bridging OH per nm²", "note": "A path with no barrier was found."}, {"member": "hydroxylated bixbyite Y₂O₃(111), with 3.1 bridging OH per nm²", "note": "No path was found."}, {"member": "hydroxylated monoclinic HfO₂(-111), with 2.3 terminal OH and 2.3 bridging OH per nm²", "note": "Only a later part of the step has a saddle."}, {"member": "hydroxylated monoclinic ZrO₂(-111), with 4.5 bridging OH per nm²", "note": "Only a later part of the step has a saddle."}, {"member": "hydroxylated rutile SnO₂(110), with 4.7 terminal OH and 4.7 bridging OH per nm²", "r²SCAN+rVV10": -0.01, "HSE06-D3(BJ)": 0.13, "rev-vdW-DF2": 0.14, "RPBE": 1.13, "ωB97M-V": 0.1}, {"member": "hydroxylated wurtzite ZnO(0001), with 5.6 bridging OH per nm²", "note": "A path with no barrier was found."}, {"member": "hydroxylated α-Al₂O₃(0001), with 15.3 bridging OH per nm²", "note": "No path was found."}, {"member": "hydroxylated β-Ga₂O₃(010), with 5.8 terminal OH and 5.8 bridging OH per nm²", "note": "A path with no barrier was found."}, {"member": "α-cristobalite SiO₂(101) with 4.9 single silanols per nm²", "note": "Only a later part of the step has a saddle."}], "agreement": {"margin": 0.03, "all methods but CCSD(T) on a cluster and RPBE": {"on_each_member's_sign": {"agree": 1, "disagree": 0, "too_close_to_tell": 1}, "on_each_pair's_order": {"agree": 0, "disagree": 0, "too_close_to_tell": 1}}, "all methods": {"on_each_member's_sign": {"agree": 1, "disagree": 0, "too_close_to_tell": 1}, "on_each_pair's_order": {"agree": 0, "disagree": 1}}, "HSE06-D3(BJ) against r²SCAN+rVV10": {"on_each_member's_sign": {"agree": 1, "disagree": 0, "too_close_to_tell": 1}, "on_each_pair's_order": {"agree": 1, "disagree": 0}, "mean_difference": 0.13, "mean_absolute_difference_as_percent_of_the_mean_size": 325.0, "mean_absolute_difference_in_changes_between_members_as_percent_of_their_mean_size": 25.0}, "rev-vdW-DF2 against r²SCAN+rVV10": {"on_each_member's_sign": {"agree": 1, "disagree": 0, "too_close_to_tell": 1}, "on_each_pair's_order": {"agree": 0, "disagree": 0, "too_close_to_tell": 1}, "mean_difference": 0.125, "mean_absolute_difference_as_percent_of_the_mean_size": 312.5, "mean_absolute_difference_in_changes_between_members_as_percent_of_their_mean_size": 62.5}, "ωB97M-V against r²SCAN+rVV10": {"on_each_member's_sign": {"agree": 1, "disagree": 0, "too_close_to_tell": 1}, "on_each_pair's_order": {"agree": 1, "disagree": 0}, "mean_difference": 0.12, "mean_absolute_difference_as_percent_of_the_mean_size": 300.0, "mean_absolute_difference_in_changes_between_members_as_percent_of_their_mean_size": 25.0}, "RPBE against r²SCAN+rVV10": {"on_each_member's_sign": {"agree": 1, "disagree": 0, "too_close_to_tell": 1}, "on_each_pair's_order": {"agree": 0, "disagree": 1}, "mean_difference": 1.05, "mean_absolute_difference_as_percent_of_the_mean_size": 2625.0, "mean_absolute_difference_in_changes_between_members_as_percent_of_their_mean_size": 225.0}}}, {"quantity": "the adsorption energy, in eV", "methods_and_checks": [{"for": ["amorphous SiO₂ with 4.1 OH per nm²", "α-cristobalite SiO₂(101) with 4.9 single silanols per nm²"], "about": "Plane-wave PAW DFT on slabs in the DFT code, with no zero-point terms. A learned potential proposed the structures, r²SCAN+rVV10 converged them, and any other method is a single point on those. This sort of step hasn't been checked against measurements. Where 17 of our saddles' energies from the gas were set against experiments, mostly for small molecules on silicon and metals, r²SCAN+rVV10 was off by 0.38 eV on average (70% of their mean size), and too low in 16. On the same structures the error was 0.30 eV (55%) in rev-vdW-DF2, 0.28 eV (51%) in RPBE. RPBE has no dispersion term, so can put a state that dispersion binds, as it does a large adsorbed molecule, far too high. The methods' agreement is therefore also counted without it. A value “on a cluster” is a hybrid's on the slab, corrected to the named method on a cluster that is cut from it, and so isn't independent of that hybrid's."}, {"for": ["hydroxylated MgO(111), with 13.1 bridging OH per nm²", "hydroxylated anatase TiO₂(001), with 4.7 terminal OH per nm²", "hydroxylated monoclinic HfO₂(-111), with 2.3 terminal OH and 2.3 bridging OH per nm²", "hydroxylated monoclinic ZrO₂(-111), with 4.5 bridging OH per nm²", "hydroxylated rutile SnO₂(110), with 4.7 terminal OH and 4.7 bridging OH per nm²", "hydroxylated β-Ga₂O₃(010), with 5.8 terminal OH and 5.8 bridging OH per nm²"], "about": "Plane-wave PAW DFT on slabs in the DFT code, with no zero-point terms. A learned potential proposed the structures, r²SCAN+rVV10 converged them, and any other method is a single point on those. This sort of step hasn't been checked against measurements. Where 17 of our saddles' energies from the gas were set against experiments, mostly for small molecules on silicon and metals, r²SCAN+rVV10 was off by 0.38 eV on average (70% of their mean size), and too low in 16. On the same structures the error was 0.30 eV (55%) in rev-vdW-DF2, 0.28 eV (51%) in RPBE. RPBE has no dispersion term, so can put a state that dispersion binds, as it does a large adsorbed molecule, far too high. The methods' agreement is therefore also counted without it."}], "members": [{"member": "amorphous SiO₂ with 4.1 OH per nm²", "note": "It lies at whichever site of one amorphous patch its own search chose, so a difference from another member can be that of their sites.", "r²SCAN+rVV10": -1.03, "CCSD(T) on a cluster": -1.0, "HSE06-D3(BJ)": -0.97, "rev-vdW-DF2": -0.92, "RPBE": -0.09, "ωB97M-V": -0.99}, {"member": "hydroxylated MgO(111), with 13.1 bridging OH per nm²", "note": "Its own record lists a doubt. Its path starts with one bond already parted, for which no saddle was located. Its barrier is out of a deeper well, in which a bond has already changed.", "r²SCAN+rVV10": -0.09, "HSE06-D3(BJ)": -0.1, "rev-vdW-DF2": -0.06, "RPBE": 0.19}, {"member": "hydroxylated anatase TiO₂(001), with 4.7 terminal OH per nm²", "note": "Its own record lists a doubt. Its path starts with one bond already parted, for which no saddle was located.", "r²SCAN+rVV10": -0.97, "HSE06-D3(BJ)": -0.92, "rev-vdW-DF2": -0.83, "RPBE": -0.21, "ωB97M-V": -0.85}, {"member": "hydroxylated monoclinic HfO₂(-111), with 2.3 terminal OH and 2.3 bridging OH per nm²", "note": "Its own record lists a doubt. Its path starts with one bond already parted, for which no saddle was located. Its barrier is out of a deeper well, in which a bond has already changed. ", "r²SCAN+rVV10": -0.97, "HSE06-D3(BJ)": -0.82, "rev-vdW-DF2": -0.72, "RPBE": 0.15, "ωB97M-V": -0.96}, {"member": "hydroxylated monoclinic ZrO₂(-111), with 4.5 bridging OH per nm²", "note": "Its own record lists a doubt. In its adsorbed state a bond of the surface's own has already changed. Its path starts with one bond already parted, for which no saddle was located. Its barrier is out of a deeper well, in which a bond has already changed. ", "r²SCAN+rVV10": -1.32, "HSE06-D3(BJ)": -1.29, "rev-vdW-DF2": -1.12, "RPBE": -0.38, "ωB97M-V": -1.23}, {"member": "hydroxylated rutile SnO₂(110), with 4.7 terminal OH and 4.7 bridging OH per nm²", "r²SCAN+rVV10": -0.88, "HSE06-D3(BJ)": -0.84, "rev-vdW-DF2": -0.77, "RPBE": -0.13, "ωB97M-V": -0.82}, {"member": "hydroxylated β-Ga₂O₃(010), with 5.8 terminal OH and 5.8 bridging OH per nm²", "r²SCAN+rVV10": -1.09, "HSE06-D3(BJ)": -1.02, "rev-vdW-DF2": -0.97, "RPBE": -0.35, "ωB97M-V": -0.97}, {"member": "α-cristobalite SiO₂(101) with 4.9 single silanols per nm²", "note": "Its own record lists a doubt. Its path starts with one bond already parted, for which no saddle was located.", "r²SCAN+rVV10": -0.92, "CCSD(T) on a cluster": -0.85, "HSE06-D3(BJ)": -0.86, "rev-vdW-DF2": -0.82, "RPBE": -0.19, "ωB97M-V": -0.85}], "agreement": {"margin": 0.03, "all methods but CCSD(T) on a cluster and RPBE": {"on_each_member's_sign": {"agree": 8, "disagree": 0}, "on_each_pair's_order": {"agree": 19, "disagree": 3, "too_close_to_tell": 6}}, "all methods": {"on_each_member's_sign": {"agree": 6, "disagree": 2}, "on_each_pair's_order": {"agree": 15, "disagree": 6, "too_close_to_tell": 7}}, "HSE06-D3(BJ) against r²SCAN+rVV10": {"on_each_member's_sign": {"agree": 8, "disagree": 0}, "on_each_pair's_order": {"agree": 24, "disagree": 1, "too_close_to_tell": 3}, "mean_difference": 0.0563, "mean_absolute_difference_as_percent_of_the_mean_size": 6.5, "mean_absolute_difference_in_changes_between_members_as_percent_of_their_mean_size": 13.9}, "rev-vdW-DF2 against r²SCAN+rVV10": {"on_each_member's_sign": {"agree": 8, "disagree": 0}, "on_each_pair's_order": {"agree": 24, "disagree": 2, "too_close_to_tell": 2}, "mean_difference": 0.133, "mean_absolute_difference_as_percent_of_the_mean_size": 14.6, "mean_absolute_difference_in_changes_between_members_as_percent_of_their_mean_size": 21.4}, "ωB97M-V against r²SCAN+rVV10": {"on_each_member's_sign": {"agree": 7, "disagree": 0}, "on_each_pair's_order": {"agree": 14, "disagree": 0, "too_close_to_tell": 7}, "mean_difference": 0.0729, "mean_absolute_difference_as_percent_of_the_mean_size": 7.1, "mean_absolute_difference_in_changes_between_members_as_percent_of_their_mean_size": 30.2}, "RPBE against r²SCAN+rVV10": {"on_each_member's_sign": {"agree": 6, "disagree": 2}, "on_each_pair's_order": {"agree": 20, "disagree": 5, "too_close_to_tell": 3}, "mean_difference": 0.782, "mean_absolute_difference_as_percent_of_the_mean_size": 86.1, "mean_absolute_difference_in_changes_between_members_as_percent_of_their_mean_size": 75.5}, "CCSD(T) on a cluster against r²SCAN+rVV10": {"on_each_member's_sign": {"agree": 2, "disagree": 0}, "on_each_pair's_order": {"agree": 1, "disagree": 0}, "mean_difference": 0.05, "mean_absolute_difference_as_percent_of_the_mean_size": 5.1, "mean_absolute_difference_in_changes_between_members_as_percent_of_their_mean_size": 36.4}}}, {"quantity": "the reaction energy, in eV", "methods_and_checks": [{"for": ["amorphous SiO₂ with 4.1 OH per nm²", "α-cristobalite SiO₂(101) with 4.9 single silanols per nm²"], "about": "Plane-wave PAW DFT on slabs in the DFT code, with no zero-point terms. A learned potential proposed the structures, r²SCAN+rVV10 converged them, and any other method is a single point on those. This sort of step hasn't been checked against measurements. Where 17 of our saddles' energies from the gas were set against experiments, mostly for small molecules on silicon and metals, r²SCAN+rVV10 was off by 0.38 eV on average (70% of their mean size), and too low in 16. On the same structures the error was 0.30 eV (55%) in rev-vdW-DF2, 0.28 eV (51%) in RPBE. RPBE has no dispersion term, so can put a state that dispersion binds, as it does a large adsorbed molecule, far too high. The methods' agreement is therefore also counted without it. A value “on a cluster” is a hybrid's on the slab, corrected to the named method on a cluster that is cut from it, and so isn't independent of that hybrid's."}, {"for": ["hydroxylated MgO(111), with 13.1 bridging OH per nm²", "hydroxylated anatase TiO₂(001), with 4.7 terminal OH per nm²", "hydroxylated bixbyite In₂O₃(111), with 3.4 bridging OH per nm²", "hydroxylated bixbyite Y₂O₃(111), with 3.1 bridging OH per nm²", "hydroxylated monoclinic HfO₂(-111), with 2.3 terminal OH and 2.3 bridging OH per nm²", "hydroxylated monoclinic ZrO₂(-111), with 4.5 bridging OH per nm²", "hydroxylated rutile SnO₂(110), with 4.7 terminal OH and 4.7 bridging OH per nm²", "hydroxylated wurtzite ZnO(0001), with 5.6 bridging OH per nm²", "hydroxylated α-Al₂O₃(0001), with 15.3 bridging OH per nm²", "hydroxylated β-Ga₂O₃(010), with 5.8 terminal OH and 5.8 bridging OH per nm²"], "about": "Plane-wave PAW DFT on slabs in the DFT code, with no zero-point terms. A learned potential proposed the structures, r²SCAN+rVV10 converged them, and any other method is a single point on those. This sort of step hasn't been checked against measurements. Where 17 of our saddles' energies from the gas were set against experiments, mostly for small molecules on silicon and metals, r²SCAN+rVV10 was off by 0.38 eV on average (70% of their mean size), and too low in 16. On the same structures the error was 0.30 eV (55%) in rev-vdW-DF2, 0.28 eV (51%) in RPBE. RPBE has no dispersion term, so can put a state that dispersion binds, as it does a large adsorbed molecule, far too high. The methods' agreement is therefore also counted without it."}], "members": [{"member": "amorphous SiO₂ with 4.1 OH per nm²", "note": "It lies at whichever site of one amorphous patch its own search chose, so a difference from another member can be that of their sites.", "r²SCAN+rVV10": -0.07, "HSE06-D3(BJ)": -0.09, "rev-vdW-DF2": -0.05, "RPBE": 0.26, "ωB97M-V": -0.08}, {"member": "hydroxylated MgO(111), with 13.1 bridging OH per nm²", "note": "Its own record lists a doubt. Its barrier is out of a deeper well, in which a bond has already changed.", "r²SCAN+rVV10": -0.82, "HSE06-D3(BJ)": -0.86, "rev-vdW-DF2": -0.75, "RPBE": -0.25, "ωB97M-V": -0.84}, {"member": "hydroxylated anatase TiO₂(001), with 4.7 terminal OH per nm²", "note": "Its own record lists a doubt.", "r²SCAN+rVV10": -0.13, "HSE06-D3(BJ)": -0.1, "rev-vdW-DF2": -0.04, "RPBE": 0.29, "ωB97M-V": -0.14}, {"member": "hydroxylated bixbyite In₂O₃(111), with 3.4 bridging OH per nm²", "note": "Its own record lists a doubt.", "r²SCAN+rVV10": -1.2, "HSE06-D3(BJ)": -1.21, "rev-vdW-DF2": -0.93, "RPBE": -0.44, "ωB97M-V": -1.22}, {"member": "hydroxylated bixbyite Y₂O₃(111), with 3.1 bridging OH per nm²", "note": "Its own record lists a doubt.", "r²SCAN+rVV10": -1.27, "HSE06-D3(BJ)": -1.23, "rev-vdW-DF2": -1.07, "RPBE": -0.47, "ωB97M-V": -1.26}, {"member": "hydroxylated monoclinic HfO₂(-111), with 2.3 terminal OH and 2.3 bridging OH per nm²", "note": "Its own record lists a doubt. Its barrier is out of a deeper well, in which a bond has already changed. ", "r²SCAN+rVV10": -1.24, "HSE06-D3(BJ)": -1.24, "rev-vdW-DF2": -1.08, "RPBE": -0.68, "ωB97M-V": -1.31}, {"member": "hydroxylated monoclinic ZrO₂(-111), with 4.5 bridging OH per nm²", "note": "Its own record lists a doubt. Its barrier is out of a deeper well, in which a bond has already changed. ", "r²SCAN+rVV10": -1.31, "HSE06-D3(BJ)": -1.39, "rev-vdW-DF2": -1.18, "RPBE": -0.86, "ωB97M-V": -1.37}, {"member": "hydroxylated rutile SnO₂(110), with 4.7 terminal OH and 4.7 bridging OH per nm²", "r²SCAN+rVV10": -0.38, "HSE06-D3(BJ)": -0.41, "rev-vdW-DF2": -0.25, "RPBE": 0.1, "ωB97M-V": -0.43}, {"member": "hydroxylated wurtzite ZnO(0001), with 5.6 bridging OH per nm²", "note": "Its own record lists a doubt.", "r²SCAN+rVV10": -1.37, "HSE06-D3(BJ)": -1.44, "rev-vdW-DF2": -1.23, "RPBE": -0.94, "ωB97M-V": -1.4}, {"member": "hydroxylated α-Al₂O₃(0001), with 15.3 bridging OH per nm²", "note": "Its own record lists a doubt.", "r²SCAN+rVV10": -0.31, "HSE06-D3(BJ)": -0.29, "rev-vdW-DF2": -0.26, "RPBE": 0.29, "ωB97M-V": -0.33}, {"member": "hydroxylated β-Ga₂O₃(010), with 5.8 terminal OH and 5.8 bridging OH per nm²", "r²SCAN+rVV10": -0.67, "HSE06-D3(BJ)": -0.61, "rev-vdW-DF2": -0.55, "RPBE": -0.27, "ωB97M-V": -0.7}, {"member": "α-cristobalite SiO₂(101) with 4.9 single silanols per nm²", "note": "Its own record lists a doubt.", "r²SCAN+rVV10": 0.01, "HSE06-D3(BJ)": 0.0, "rev-vdW-DF2": 0.06, "RPBE": 0.24, "ωB97M-V": -0.01}], "agreement": {"margin": 0.03, "all methods but RPBE": {"on_each_member's_sign": {"agree": 11, "disagree": 0, "too_close_to_tell": 1}, "on_each_pair's_order": {"agree": 60, "disagree": 0, "too_close_to_tell": 6}}, "all methods": {"on_each_member's_sign": {"agree": 7, "disagree": 4, "too_close_to_tell": 1}, "on_each_pair's_order": {"agree": 54, "disagree": 2, "too_close_to_tell": 10}}, "HSE06-D3(BJ) against r²SCAN+rVV10": {"on_each_member's_sign": {"agree": 11, "disagree": 0, "too_close_to_tell": 1}, "on_each_pair's_order": {"agree": 62, "disagree": 0, "too_close_to_tell": 4}, "mean_difference": -0.00917, "mean_absolute_difference_as_percent_of_the_mean_size": 4.7, "mean_absolute_difference_in_changes_between_members_as_percent_of_their_mean_size": 8.0}, "rev-vdW-DF2 against r²SCAN+rVV10": {"on_each_member's_sign": {"agree": 11, "disagree": 0, "too_close_to_tell": 1}, "on_each_pair's_order": {"agree": 63, "disagree": 0, "too_close_to_tell": 3}, "mean_difference": 0.119, "mean_absolute_difference_as_percent_of_the_mean_size": 16.3, "mean_absolute_difference_in_changes_between_members_as_percent_of_their_mean_size": 12.9}, "ωB97M-V against r²SCAN+rVV10": {"on_each_member's_sign": {"agree": 11, "disagree": 0, "too_close_to_tell": 1}, "on_each_pair's_order": {"agree": 64, "disagree": 0, "too_close_to_tell": 2}, "mean_difference": -0.0275, "mean_absolute_difference_as_percent_of_the_mean_size": 4.0, "mean_absolute_difference_in_changes_between_members_as_percent_of_their_mean_size": 4.1}, "RPBE against r²SCAN+rVV10": {"on_each_member's_sign": {"agree": 7, "disagree": 4, "too_close_to_tell": 1}, "on_each_pair's_order": {"agree": 57, "disagree": 2, "too_close_to_tell": 7}, "mean_difference": 0.503, "mean_absolute_difference_as_percent_of_the_mean_size": 68.7, "mean_absolute_difference_in_changes_between_members_as_percent_of_their_mean_size": 30.6}}}]}